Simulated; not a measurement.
{"compound": "La2(C4H14NSi2)6", "formula": "C24H84La2N6Si12", "g_per_mol": 1071.8, "ligands_with_charges_guessed_from_their_bond_lengths": {"C4H14NSi2": "C[SiH](C)[N-][SiH](C)C, bound 4 by 1 H and 1 N, 1 by 1 H and 1 N to 2 metal atoms, 1 by 2 H and 1 N to 2 metal atoms"}, "crystal": "The start is a measured structure (at 153 K, Yuen and Marks, 2008, doi:10.1021/om7008952; COD 4070633). As it's used here, it's in P-1 and is made of molecules, with 2 C24H84La2N6Si12 in a primitive cell.", "method": "Plane-wave PAW DFT in VASP 6.6.1, at 520 eV, without spin–orbit coupling. rev-vdW-DF2 relaxed the crystal, with its cell and in its starting symmetry unless a mode at Γ proved clearly unstable, and the free molecule. r²SCAN-D4, r²SCAN+rVV10 and, in all but the dearest crystals, PBE0-D4 are single points on those structures. The compound is taken to stay this crystal and to evaporate whole: melting, other crystal forms, the loss of a ligand and decomposition weren't calculated, so a value doesn't show that it can be sublimed. Each molecule is in a cube that keeps it over 9 Å from its images, with a dipole correction. The crystal's k-mesh is 2×2×1 for its energies, in a primitive cell of 10.8×11.1×25.9 Å, and repeats over at least 10.5 Å for its relaxation. PBE0's exact exchange is cut off at 7 Å in both phases. No other size of molecule was tried in the vapour. Every method shares rev-vdW-DF2's harmonic vibrations. The crystal has no thermal expansion or disorder, which overstates the entropy of sublimation and the pressure. The gas is ideal, with one conformer and any mirror image. Above its melting point the real pressure is the liquid's, which is lower. The vibrations come from finite differences, of 0.015 Å in the gas and 0.015 Å in the crystal, in a cell of 256 atoms at one k-point, with Phonopy and no dipole–dipole correction. Imaginary modes count as real, and none as under 8 cm⁻¹. By our own approximation, each group that can turn has a weak further spring, so that its entropy tends to a free rotor's and doesn't grow without limit.", "known_errors": ["In a check against measurements, rev-vdW-DF2 met our marks for enthalpies and temperatures, but missed our mark for changes between like compounds. They're mostly halides, carbonyls, cyclopentadienyls and β-diketonates, with no amide or alkoxide. Some vibrations, single points and gases' shapes were redone after its first scores.", "On 69 measured crystals the enthalpy's mean error was 13% in rev-vdW-DF2, 13% in r²SCAN-D4, 19% in r²SCAN+rVV10 and 11% in PBE0-D4, with biases of +8%, +3%, +17% and +3%. Part of that is the measurements', as two of one compound differ by 13% on average, in the 39 that have several. In rev-vdW-DF2 the change between 92 like pairs was off by 14 kJ/mol (81% of its mean size), with the right sign in 40 of the 53 changes of 10 kJ/mol or more.", "On 29, the kelvins at which a measured pressure is reached were off by 8%, 12%, 8% and 12%, in that order of methods, and the pressures by a mean 1.0, 1.6, 1.0 and 1.7 powers of ten. For the 16 metal-organics, hypothetical packings included, log10 of the calculated pressure over the measured one averaged +1.2, +1.9, +0.1 and +2.4, and 9 M(acac)3's entropies of sublimation were 12 to 20% too high, which r²SCAN+rVV10's high enthalpies offset.", "Hypothetical packings were off by 24% in 25 enthalpies and 15% in 6 temperatures, in rev-vdW-DF2. The worst temperature, ZrBr4's, was off by -44%.", "A second DFT program, our DFT code, repeated 44 early crystals' static energies on the same structures. It differed by a mean 1.5% in r²SCAN+rVV10, but was always lower in rev-vdW-DF2: by 4 to 7% for compounds with carbon, and by up to 18% for halides.", "In small crystals, 680 eV (six tested) or finer grids (five) moved the static energies by 0.6% at most. Another 3 Å on the least vacuum and the mesh's least repeat (eleven) moved them by up to 0.3%, or 2% in SbI3. A larger cell for the vibrations moved six crystals' entropies by up to 1.6%, and their lowest optical modes by up to 7%, but in 39 whose first cell had forces of over 0.04 eV/Å it moved the entropy by up to 6%, and in 17 of those a low mode by 10 to 58%. ", "For a random 30 early molecules of over 35 atoms, a longer search of the gas's shapes, from another seed, gained at most 0.6 kJ/mol (0.3% of the static energy). "], "spin": {"net_unpaired_electrons": "0", "about": "No other spin of the crystal's own molecule was calculated. The monomer's spin was chosen separately."}, "sublimation": [{"change": "La2(C4H14NSi2)6, crystal → La2(C4H14NSi2)6, gas", "static_energy_kJ_per_mol": {"rev-vdW-DF2": 197.4, "r²SCAN-D4": 170.0, "r²SCAN+rVV10": 193.9, "PBE0-D4": 172.6, "range": "27.4 kJ/mol, 15% of their mean size"}, "enthalpy_at_298_K_kJ_per_mol": {"rev-vdW-DF2": 194.7, "r²SCAN-D4": 167.3, "r²SCAN+rVV10": 191.2, "PBE0-D4": 169.8, "range": "27.4 kJ/mol, 15% of their mean size"}, "entropy_at_298_K_and_1_bar_J_per_mol_K": 304, "zero_point_change_kJ_per_mol": -4.3}, {"change": "1/2 La2(C4H14NSi2)6, crystal → LaC12H42N3Si6 (the monomer), gas", "static_energy_kJ_per_mol": {"rev-vdW-DF2": 177.2, "r²SCAN-D4": 159.4, "r²SCAN+rVV10": 176.6, "PBE0-D4": 170.5, "range": "17.8 kJ/mol, 10% of their mean size"}, "enthalpy_at_298_K_kJ_per_mol": {"rev-vdW-DF2": 170.0, "r²SCAN-D4": 152.2, "r²SCAN+rVV10": 169.4, "PBE0-D4": 163.3, "range": "17.8 kJ/mol, 11% of their mean size"}, "entropy_at_298_K_and_1_bar_J_per_mol_K": 345, "zero_point_change_kJ_per_mol": -11.6}], "vapour_pressure_over_the_crystal": {"°C": [25, 100, 150, 200], "log10_Pa": {"r²SCAN-D4": [-3.7, 1.7, 6.1], "r²SCAN+rVV10": [-6.7, -0.7], "PBE0-D4": [-5.6, 0.1, 2.8, 4.9]}, "K_at_which_it_is_133_Pa_(1_Torr)": {"rev-vdW-DF2": 426, "r²SCAN-D4": 381, "r²SCAN+rVV10": 425, "PBE0-D4": 409, "range": "45 K, 11% of their mean size"}, "share_of_the_molecules_there": {"La2(C4H14NSi2)6": {"rev-vdW-DF2": 7.5e-06, "r²SCAN-D4": 6.7e-05, "r²SCAN+rVV10": 1.6e-05, "PBE0-D4": 0.0012}, "LaC12H42N3Si6 (the monomer)": {"rev-vdW-DF2": 1.0, "r²SCAN-D4": 1.0, "r²SCAN+rVV10": 1.0, "PBE0-D4": 1.0}}}, "parts_of_the_first_static_energy_kJ_per_mol": {"parting_the_rigid_molecules_in_rev-vdW-DF2": 215.8, "their_relaxing_in_the_gas_in_rev-vdW-DF2": -18.4, "the_D4_term_of_r²SCAN-D4": 138.1, "the_D4_term_of_PBE0-D4": 213.9}, "in_rev-vdW-DF2": {"mean_bonds_Å": {"measured": {"La–N": 2.516, "La to La (bridged, and perhaps no bond)": 3.936}, "relaxed_crystal": {"La–N": 2.508, "La to La (bridged, and perhaps no bond)": 3.914}, "gas": {"La–N": 2.508, "La to La (bridged, and perhaps no bond)": 3.903}}, "crystal": {"stability": "A first, less converged calculation of its vibrations gave an imaginary mode at Γ, so it was pushed along that and relaxed again. That gained under 0.1 kJ/mol, so the first form was kept.", "density_g_per_cm3": 1.333, "short_contacts_between_molecules_Å": {"C···H": 2.73, "H···H": 2.16, "Si···H": 3.21}, "lowest_optical_modes_at_Γ_cm-1": "13 19 20 24 25 29 31 37 38 38 39 40", "space_group": "P-1", "hall_symbol": "-P 1", "cell_Å_and_degrees": [10.805, 11.12, 25.739, 83.849, 78.56, 61.812], "fractional_sites": "La 0.7619 0.1261 0.3167; La 0.6742 0.1605 0.1737; Si 0.7618 0.4293 0.3642; Si 0.8514 0.8183 0.4104; Si 0.5899 0.2849 0.4254; Si 0.0339 0.9635 0.3735; Si 0.0165 0.1034 0.2123; Si 0.5465 0.0056 0.3023; Si 0.6609 0.4288 0.0793; Si 0.4784 0.0715 0.1063; Si 0.6518 0.4598 0.1979; Si 0.7994 0.9889 0.0620; Si 0.9526 0.8717 0.2009; Si 0.3922 0.3007 0.2665; N 0.7033 0.3077 0.3735; N 0.8839 0.9457 0.3762; N 0.6682 0.3722 0.1443; N 0.6416 0.0609 0.1045; N 0.8964 0.0376 0.2198; N 0.5477 0.1507 0.2710; C 0.8967 0.4057 0.4060; C 0.6114 0.6081 0.3754; C 0.6800 0.8823 0.4595; C 0.9974 0.6964 0.4481; C 0.6654 0.2020 0.4872; C 0.4130 0.4377 0.4469; C 0.2100 0.8094 0.3529; C 0.0538 0.0349 0.4322; C 0.0465 0.1784 0.1449; C 0.1961 0.9782 0.2293; C 0.3943 0.0343 0.3580; C 0.5700 0.8735 0.2565; C 0.4798 0.5691 0.0697; C 0.7985 0.4870 0.0503; C 0.3834 0.1821 0.0518; C 0.4863 0.8984 0.1070; C 0.4722 0.6095 0.2178; C 0.7895 0.5195 0.1955; C 0.8952 0.7968 0.0599; C 0.7950 0.0506 0.9912; C 0.9747 0.7409 0.2555; C 0.1174 0.7980 0.1492; C 0.3482 0.4295 0.3173; C 0.2247 0.2898 0.2649; H 0.8535 0.4103 0.4488; H 0.9279 0.4879 0.3965; H 0.9936 0.3072 0.3987; H 0.5291 0.6323 0.3510; H 0.5586 0.6219 0.4173; H 0.6531 0.6828 0.3661; H 0.6875 0.9249 0.4949; H 0.6575 0.7957 0.4728; H 0.5879 0.9615 0.4428; H 0.0977 0.6347 0.4216; H 0.9640 0.6250 0.4721; H 0.0197 0.7505 0.4756; H 0.7576 0.1013 0.4784; H 0.5852 0.1881 0.5175; H 0.7002 0.2656 0.5043; H 0.4246 0.4962 0.4760; H 0.3329 0.4053 0.4667; H 0.3711 0.5071 0.4138; H 0.2426 0.7429 0.3878; H 0.2940 0.8396 0.3369; H 0.2061 0.7485 0.3228; H 0.9571 0.1280 0.4466; H 0.1436 0.0594 0.4220; H 0.0780 0.9584 0.4645; H 0.1064 0.0957 0.1159; H 0.1110 0.2310 0.1454; H 0.9464 0.2514 0.1313; H 0.1964 0.8855 0.2491; H 0.2778 0.9473 0.1934; H 0.2281 0.0244 0.2564; H 0.3740 0.1157 0.3845; H 0.2955 0.0621 0.3429; H 0.4192 0.9398 0.3820; H 0.4758 0.9113 0.2372; H 0.5815 0.7795 0.2789; H 0.6645 0.8464 0.2253; H 0.3971 0.5357 0.0827; H 0.4777 0.6010 0.0276; H 0.4496 0.6599 0.0926; H 0.7781 0.5797 0.0699; H 0.7964 0.5118 0.0077; H 0.9073 0.4082 0.0544; H 0.3764 0.2843 0.0518; H 0.2746 0.1945 0.0553; H 0.4437 0.1370 0.0129; H 0.5580 0.8418 0.0713; H 0.3818 0.9032 0.1075; H 0.5307 0.8382 0.1417; H 0.4603 0.6952 0.1899; H 0.4600 0.6448 0.2579; H 0.3849 0.5853 0.2170; H 0.7748 0.5991 0.1643; H 0.8992 0.4371 0.1867; H 0.7764 0.5645 0.2336; H 0.8927 0.7489 0.0995; H 0.8454 0.7608 0.0359; H 0.0076 0.7599 0.0408; H 0.7272 0.0209 0.9743; H 0.9028 0.0015 0.9674; H 0.7519 0.1620 0.9870; H 0.0665 0.7201 0.2742; H 0.9954 0.6448 0.2384; H 0.8815 0.7699 0.2872; H 0.1145 0.8664 0.1147; H 0.1301 0.7025 0.1345; H 0.2131 0.7723 0.1661; H 0.3151 0.3924 0.3564; H 0.2578 0.5276 0.3090; H 0.4384 0.4479 0.3200; H 0.2423 0.2125 0.2371; H 0.1460 0.3896 0.2513; H 0.1758 0.2688 0.3043; H 0.8342 0.4214 0.3073; H 0.8390 0.7326 0.3721; H 0.9455 0.2171 0.2526; H 0.6904 0.3092 0.0477; H 0.3917 0.1400 0.1586; H 0.5596 0.1820 0.4015; H 0.0149 0.0725 0.3294; H 0.6789 0.9445 0.3287; H 0.6708 0.3517 0.2430; H 0.8886 0.0353 0.0862; H 0.8288 0.8865 0.1763; H 0.4268 0.3564 0.2116"}, "gas": {"La2(C4H14NSi2)6": {"search": "The learned potential OrbMol-v2 relaxed 56 shaken starts, with any groups turned, and no other isomer tried. DFT relaxed the shape that it has in the crystal's start, and the potential's lowest. The second ended lower, by 3.7 kJ/mol.", "ligand_atoms_at_bonding_distance": "La has 4 H and 4 N (×2)", "dipole_D": 2.03, "symmetry_within_0.3_Å": {"symmetry_number": 1, "is_chiral": true}, "lowest_modes_cm-1": "19 23 27 30 36 37 39 42 43 47 48 51", "structure_Å": "La 0.935 -1.244 -0.910; La -0.948 1.470 1.168; Si -0.380 -1.800 -4.370; Si 4.086 -3.146 -0.194; Si 2.514 -1.053 -3.709; Si 1.389 -4.423 -0.891; Si -2.147 -2.013 0.233; Si 2.803 0.672 1.038; Si -4.017 3.140 0.134; Si -0.301 3.983 3.272; Si -2.295 1.584 -1.868; Si -2.607 1.890 4.014; Si -0.488 -1.458 2.702; Si 1.418 2.662 -0.772; N 0.889 -1.385 -3.283; N 2.401 -3.089 -0.555; N -2.703 2.106 -0.293; N -1.334 2.640 3.181; N -0.875 -1.147 1.041; N 1.436 1.166 0.100; C -0.005 -3.312 -5.435; C -0.824 -0.390 -5.546; C 4.977 -4.612 -0.985; C 4.470 -3.243 1.652; C 3.611 -2.520 -4.129; C 2.779 0.217 -5.077; C 1.154 -5.643 0.525; C 1.723 -5.428 -2.445; C -3.852 -1.255 0.438; C -2.301 -3.842 0.658; C 4.494 1.090 0.335; C 2.761 1.169 2.849; C -4.586 4.271 -1.265; C -5.516 2.177 0.748; C -1.147 5.651 3.094; C 0.841 4.014 4.766; C -1.831 2.945 -3.084; C -3.527 0.462 -2.737; C -2.111 1.064 5.629; C -4.127 2.948 4.324; C 1.011 -2.547 3.007; C -1.890 -2.115 3.770; C 1.617 2.476 -2.622; C 2.600 4.003 -0.185; H 0.878 -3.143 -6.075; H -0.857 -3.536 -6.098; H 0.188 -4.205 -4.822; H -1.000 0.552 -5.004; H -0.014 -0.210 -6.272; H -1.737 -0.628 -6.116; H 4.598 -5.569 -0.589; H 6.054 -4.564 -0.752; H 4.873 -4.634 -2.080; H 4.003 -4.134 2.105; H 4.116 -2.362 2.208; H 5.559 -3.322 1.804; H 3.570 -3.284 -3.342; H 4.659 -2.197 -4.241; H 3.298 -2.984 -5.079; H 2.627 -0.272 -6.055; H 3.814 0.596 -5.061; H 2.095 1.073 -5.017; H 2.089 -6.206 0.687; H 0.363 -6.376 0.297; H 0.902 -5.142 1.470; H 0.882 -6.116 -2.635; H 2.635 -6.036 -2.335; H 1.845 -4.785 -3.328; H -4.184 -1.388 1.481; H -4.584 -1.764 -0.211; H -3.872 -0.180 0.208; H -1.337 -4.311 0.901; H -2.985 -3.989 1.508; H -2.723 -4.384 -0.205; H 4.536 0.925 -0.753; H 4.775 2.133 0.546; H 5.253 0.437 0.796; H 2.908 2.257 2.949; H 3.576 0.669 3.398; H 1.812 0.908 3.344; H -3.770 4.913 -1.629; H -5.397 4.926 -0.908; H -4.978 3.698 -2.122; H -5.928 1.539 -0.052; H -6.314 2.864 1.077; H -5.260 1.524 1.597; H -1.777 5.677 2.192; H -0.413 6.471 3.032; H -1.798 5.846 3.962; H 0.258 4.216 5.680; H 1.603 4.805 4.677; H 1.355 3.051 4.902; H -2.748 3.407 -3.483; H -1.264 2.546 -3.941; H -1.230 3.734 -2.609; H -4.495 0.985 -2.825; H -3.700 -0.483 -2.205; H -3.182 0.221 -3.755; H -1.205 0.451 5.508; H -1.895 1.837 6.386; H -2.914 0.423 6.026; H -3.894 3.729 5.068; H -4.959 2.345 4.724; H -4.467 3.447 3.405; H 1.767 -2.478 2.212; H 0.699 -3.601 3.082; H 1.492 -2.278 3.963; H -2.820 -1.539 3.655; H -1.595 -2.068 4.831; H -2.099 -3.170 3.534; H 0.959 1.696 -3.033; H 2.658 2.200 -2.853; H 1.395 3.423 -3.142; H 3.611 3.843 -0.589; H 2.664 4.066 0.911; H 2.246 4.980 -0.553; H -1.609 -2.118 -3.564; H 4.735 -1.890 -0.713; H -1.728 -1.913 -1.226; H -3.567 4.032 1.260; H 0.567 3.782 2.027; H 3.055 -0.480 -2.389; H 0.046 -3.718 -1.122; H 2.689 -0.844 0.988; H -1.019 0.748 -1.603; H -3.001 0.785 3.019; H -0.150 -0.069 3.234; H 0.008 3.196 -0.517"}, "LaC12H42N3Si6 (the monomer)": {"search": "The learned potential OrbMol-v2 relaxed 64 shaken starts, with its groups turned and its ligands swung about the metal. DFT relaxed the shape that it has in the crystal's start, and the potential's lowest. The second ended lower, by 5.1 kJ/mol.", "net_unpaired_electrons": 0, "ligand_atoms_at_bonding_distance": "La has 6 H and 3 N", "dipole_D": 0.02, "symmetry_within_0.3_Å": {"symmetry_number": 6, "is_chiral": true}, "lowest_modes_cm-1": "16 16 21 21 23 25 35 35 38 52 52 58", "structure_Å": "La 0.000 0.000 0.000; Si -0.326 2.467 2.079; Si -2.765 0.223 -1.680; Si 1.768 -2.006 -1.836; Si 1.699 -0.012 2.762; Si -2.500 -1.908 0.790; Si 2.124 1.236 -2.116; N 0.587 1.050 2.071; N -2.252 -0.721 -0.381; N 1.665 -0.329 -1.690; C 0.657 4.065 2.012; C -1.653 2.569 3.404; C -3.117 -0.710 -3.272; C -4.154 1.429 -1.307; C 1.202 -2.714 -3.481; C 3.407 -2.764 -1.325; C 1.149 -0.835 4.357; C 3.451 0.644 2.933; C -2.773 -3.646 0.136; C -3.775 -1.496 2.107; C 3.892 1.706 -1.692; C 1.713 1.751 -3.874; H 1.390 4.037 1.190; H 1.210 4.215 2.954; H 0.003 4.938 1.862; H -2.312 3.440 3.253; H -2.277 1.662 3.407; H -1.193 2.663 4.402; H -2.277 -1.373 -3.533; H -3.289 -0.023 -4.116; H -4.016 -1.338 -3.158; H -5.093 0.885 -1.113; H -4.331 2.118 -2.149; H -3.919 2.028 -0.414; H 0.210 -2.323 -3.756; H 1.143 -3.814 -3.451; H 1.906 -2.435 -4.281; H 4.198 -2.484 -2.040; H 3.354 -3.864 -1.295; H 3.708 -2.405 -0.329; H 1.095 -0.094 5.172; H 1.849 -1.627 4.668; H 0.151 -1.283 4.240; H 3.805 1.071 1.981; H 4.153 -0.147 3.239; H 3.489 1.442 3.693; H -3.744 -3.714 -0.381; H -2.771 -4.391 0.948; H -1.986 -3.919 -0.584; H -3.771 -2.236 2.922; H -4.787 -1.480 1.670; H -3.582 -0.503 2.542; H 4.121 1.467 -0.642; H 4.601 1.147 -2.326; H 4.075 2.781 -1.848; H 2.334 1.191 -4.592; H 1.895 2.825 -4.035; H 0.657 1.541 -4.103; H -1.065 2.348 0.727; H -1.501 1.073 -1.942; H 0.728 -2.455 -0.784; H 1.750 -1.122 1.689; H -1.126 -1.914 1.498; H 1.214 2.071 -1.187"}}}, "run_times": ["r²SCAN single point on a molecule, to choose its spin, in VASP (128 atoms): 280 s on 32 vCPUs (AMD EPYC).", "rev-vdW-DF2 relaxation of a crystal and its cell in VASP, 2 runs (256 atoms): 1,256 to 1,888 s each on 32 vCPUs (AMD EPYC).", "rev-vdW-DF2 force constants of a crystal by finite differences in VASP, 52 runs (256 atoms): 2,158 to 11,634 s each on 32 vCPUs (AMD EPYC, Intel Xeon).", "phonons and free energies from the force constants, in Phonopy, 2 runs (256 atoms): 9 to 13 s each on 4 vCPUs (AMD EPYC, Intel Xeon).", "single points on a crystal, up to r²SCAN+rVV10, in VASP (256 atoms): 2,540 s on 32 vCPUs (AMD EPYC).", "single points on a crystal, up to PBE0, in VASP (256 atoms): 14,558 s on 32 vCPUs (AMD EPYC).", "rev-vdW-DF2 single point on a molecule in its crystal's shape, in VASP (128 atoms): 374 s on 32 vCPUs (AMD EPYC).", "a search of a molecule's shapes, with the learned potential OrbMol-v2, 3 runs (64 to 128 atoms): 417 to 744 s each on 8 vCPUs (Intel Xeon).", "rev-vdW-DF2 relaxation of a molecule in VASP, 2 runs (128 atoms): 1,892 to 5,474 s each on 32 vCPUs (AMD EPYC).", "rev-vdW-DF2 force constants of a molecule by finite differences in VASP, 55 runs (128 atoms): 1,950 to 3,745 s each on 32 vCPUs (AMD EPYC, Intel Xeon).", "single points on a molecule, up to r²SCAN+rVV10, in VASP (128 atoms): 1,630 s on 32 vCPUs (AMD EPYC).", "single points on a molecule, up to PBE0, in VASP (128 atoms): 6,032 s on 32 vCPUs (AMD EPYC).", "r²SCAN single point on a molecule, to choose its spin, in VASP (64 atoms): 122 s on 16 vCPUs (AMD EPYC).", "rev-vdW-DF2 relaxation of a molecule in VASP, 2 runs (64 atoms): 1,067 to 3,262 s each on 16 vCPUs (AMD EPYC).", "rev-vdW-DF2 force constants of a molecule by finite differences in VASP, 3 runs (64 atoms): 2,329 to 3,026 s each on 16 vCPUs (AMD EPYC).", "single points on a molecule, up to r²SCAN+rVV10, in VASP (64 atoms): 1,086 s on 16 vCPUs (AMD EPYC).", "single points on a molecule, up to PBE0, in VASP (64 atoms): 489 s on 16 vCPUs (AMD EPYC)."]}